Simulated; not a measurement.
{"formula": "RbK2CuF8", "space_group": "P2/m", "property": "band gap", "method": {"name": "HSE06, without phonons or spin–orbit coupling", "program": "dft", "known_error": "In our tests on 44 magnetic insulators of 3d metals, HSE06 missed the measured gap, mostly an edge of absorption, by 0.7 eV on average, and was usually too wide."}, "notes": ["Whether the gap is direct is judged in the zone of the magnetic cell, which is twice as large as the crystal's primitive cell and folds its bands.", "HSE06 can hold up moments and open a false gap in a compound of more than divalent copper that is really a metal.", "The remaining notes are on the crystal's structure and ground state.", "r²SCAN can choose the wrong magnetic order, or give one to a crystal that really has none."], "values": {"band_gap_eV": 2.25, "gap_type": "indirect, but nearly direct", "least_direct_gap_eV": 2.27, "sizes_of_the_largest_moments_within_atomic_spheres_μB": {"Cu": 0.52, "F": 0.48}}, "structure": {"cell": {"a": 4.782, "b": 5.432, "c": 7.619, "beta": 106.23}, "sites": [["Rb", "1a", 0, 0, 0], ["K", "2n", 0.3873, 0.5, 0.7032], ["Cu", "1c", 0, 0, 0.5], ["F", "2m", 0.3248, 0, 0.718], ["F", "2n", 0.2003, 0.5, 0.9943], ["F", "4o", 0.1597, 0.2337, 0.3956]], "relaxed_in": "r²SCAN", "starting_structure": "a calculated one from the Alexandria database"}, "ground_state": {"method": "r²SCAN", "program": "dft", "energy_above_hull_meV_per_atom": 24, "band_gap_eV": 0.51, "magnetic_order": "antiferromagnetic"}, "notes_on_the_results": {"notes": ["The remaining notes are on the crystal's structure and ground state.", "The crystal's relaxation began in space group P-1 with 12 atoms in the primitive cell, and ended within 0.03 Å of the higher symmetry of space group P2/m."]}, "run_times": {"this_property": ["HSE06 single point with band energies (24 atoms, 18 k-points, bands at 9 k-points, spin-polarised): 1.7 min on 16 vCPUs (Intel Xeon)."]}}